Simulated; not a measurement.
{"formula": "MgPtCu4", "space_group": "F-43m", "property": "plasma frequency and Fermi velocity", "method": {"name": "r²SCAN", "program": "The DFT code and BoltzTraP2 26.3.1", "known_error": "In our tests on 28 metals, its plasma frequencies missed the measured ones by 13% in the median and were mostly too high, most of all in the magnets Fe and FeSn, at 1.7 and 2.6 times the measured."}, "notes": ["BoltzTraP2 interpolated the bands from 104 irreducible k-points. The sums over the Fermi surface are at 300 K, without spin–orbit coupling. The plasma frequency is Drude's, unscreened. All electrons are taken to have one mean free path λ, which isn't calculated. Correlations that make electrons heavier are left out."], "values": {"plasma_frequency_eV": 5.78, "rms_fermi_velocity_1e5_m_per_s": 6.88, "resistivity_times_mean_free_path_1e-16_ohm_m2": 10.6}, "structure": {"cell": {"a": 6.794}, "sites": [["Mg", "4a", 0, 0, 0], ["Pt", "4c", 0.25, 0.25, 0.25], ["Cu", "16e", 0.6249, 0.6249, 0.6249]], "relaxed_in": "r²SCAN", "starting_structure": "a calculated one from the Alexandria database"}, "ground_state": {"method": "r²SCAN", "program": "dft", "energy_above_hull_meV_per_atom": 96, "magnetic_order": "none"}, "notes_on_the_results": {"notes": ["On their own k-mesh, these sums have 0.35 states per eV and atom at the Fermi level."]}, "run_times": {"this_property": ["r²SCAN single point with band energies, 3 runs (6 atoms, 8×8×8 k-mesh): from 10 s (bands at 45 k-points) to 38 s (bands at 320 k-points) on 4 vCPUs (Intel Xeon), summing to 66 s.", "BoltzTraP2, band interpolation and Boltzmann transport, 2 runs (6 atoms, 4 bands): 10 s (45 irreducible k-points) and 11 s (104 irreducible k-points) on 4 vCPUs (AMD EPYC).", "Together these used 5.8 vCPU-minutes."]}}